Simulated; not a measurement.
{"formula": "Fe2SbI8", "space_group": "Cm", "property": "orbital make-up of the electronic states", "method": {"name": "r²SCAN+U+rVV10 (U = 2.5 eV on Fe), with Löwdin's projections of the states", "program": "our DFT code", "known_error": "In our tests on eleven compounds of Cr to Ni, VASP's U, which acts on other orbitals than our DFT code's, gave the d states 1 to 9 points more of the valence edge, in one made the lowest empty state another band's, and moved the d states' centre up by up to 0.4 eV and the anion's p down by up to 0.6 in the five where those were compared, while another choice of orbitals often changes a share by 10 to 60% of itself."}, "notes": ["Our DFT code projects the states on free atoms' orbitals, made orthogonal by Löwdin's method, and our own script averages over energy, so counts and shares are approximate.", "A shell's centre is the mean energy of the middle 80% of its filled states, over all its element's atoms, and its marks are the means around their 10% and 90% points. Its count includes its share of the bonds, so a formally empty shell has one too.", "Energies are from the valence-band top, and states are counted down to −12 eV, or −17 for Sb 5s, Sb 5p and I 5p. A shell may have gaps between its marks, so its centre is a mean and needn't be a level. Weight in a distant band can pull a mark far out, and the centre too.", "The U lowers the filled states of the shell that it acts on and raises the empty ones, so these figures depend on its size.", "The shares of the highest filled and the lowest empty state are means over any states that are degenerate with them. Those within 0.3 eV can differ, since a flatter band nearby can outweigh that state.", "The rest of the states lies in shells that aren't named, such as most elements' outer s, or in no orbital, as between the atoms. Most metals' empty p shells aren't projected on, so their neighbours' counts and shares take in part of that weight.", "These states are calculated without spin–orbit coupling, which would split I 5p and Sb 5p.", "The remaining notes are on the crystal's structure and ground state.", "In our tests on five chlorides and bromides, the gap in r²SCAN with a U was up to 1.5 eV too narrow.", "With spin–orbit coupling a gap in r²SCAN+U+rVV10 is usually too narrow, so it needn't be nearer the real one than the gap without.", "r²SCAN+U+rVV10 can choose the wrong magnetic order, or give one to a crystal that really has none.", "With a U, an order of the d orbitals can distort a crystal far more than it really does."], "caution": "The crystal's structure or ground state is in some doubt; see the notes after the results.", "structure": {"cell": {"a": 14.837, "b": 8.506, "c": 6.97, "beta": 92.56}, "sites": [["Fe", "2a", 0, 0, 0], ["Fe", "2a", 0.3563, 0, 0.2272], ["Sb", "2a", 0.1747, 0, 0.6205], ["I", "2a", 0.0042, 0, 0.3832], ["I", "2a", 0.3606, 0, 0.8584], ["I", "2a", 0.5188, 0, 0.3436], ["I", "2a", 0.837, 0, 0.8704], ["I", "4b", 0.0989, 0.2417, 0.865], ["I", "4b", 0.2694, 0.2411, 0.3538]], "relaxed_in": "r²SCAN+U+rVV10 (U = 2.5 eV on Fe)", "starting_structure": "a calculated one from the Open Quantum Materials Database"}, "values": {"filled_shells": {"Fe 3d": {"electrons_per_atom": 6.2, "centre_eV": -4.81, "lower_mark_eV": -6.5, "upper_mark_eV": -1.2}, "Sb 5s": {"electrons_per_atom": 2.0, "centre_eV": -8.4, "lower_mark_eV": -12.4, "upper_mark_eV": -1.1}, "Sb 5p": {"electrons_per_atom": 2.4, "centre_eV": null, "lower_mark_eV": null, "upper_mark_eV": -2.0}, "I 5p": {"electrons_per_atom": 5.3, "centre_eV": -1.83, "lower_mark_eV": -3.8, "upper_mark_eV": -0.5}}, "shares_within_0.3_eV_of_the_valence_band_top_percent": {"I 5p": 84, "Fe 3d": 11, "Sb 5s": 4, "Sb 5p": 1, "the rest": 1}, "shares_within_0.3_eV_of_the_conduction_band_bottom_percent": {"Fe 3d": 66, "I 5p": 28, "Sb 5p": 2, "the rest": 4}, "shares_of_the_highest_filled_state_percent": {"I 5p": 68, "Fe 3d": 22, "Sb 5s": 7, "Sb 5p": 1, "the rest": 1}, "shares_of_the_lowest_empty_state_percent": {"Fe 3d": 66, "I 5p": 29, "Sb 5p": 1, "the rest": 3}}, "ground_state": {"method": "r²SCAN+U+rVV10", "program": "our DFT code", "energy_above_hull_meV_per_atom": 82, "magnetic_order": "antiferromagnetic"}, "notes_on_the_results": {"notes": ["Part of Sb 5p lies far down, among the s bands, which pull its lower mark down to −10.3 eV, and can pull its centre too, which comes out at −4.07 eV, so neither is given as a value.", "The remaining notes are on the crystal's structure and ground state.", "The crystal's relaxation began in space group C2/m with 11 atoms in the primitive cell, and didn't keep that symmetry.", "The electrons with a U may settle in several states, and this is the lowest that a search found in this cell.", "The ground state's band edges weren't searched for again with spin–orbit coupling, so its gap with that may be too wide."]}, "run_times": {"this_property": ["Our DFT code, r²SCAN+U+rVV10 single point with density of states (22 atoms, 36 k-points, 224-point k-mesh for the density of states, spin-polarised): 13 min on 16 vCPUs (Intel Xeon)."]}}